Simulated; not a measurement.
{"about": "The threshold displacement energy is the least kinetic energy that one atom of a crystal has to be given for a defect to be left behind. It decides which ions and electrons damage the crystal in plasma etching, ion implantation and electron microscopy, and it depends strongly on the direction of the kick.", "case": "Hf, bonded to 7 O, in HfO2 (monoclinic baddeleyite structure), kicked in one direction (about 3° off the line of one of its bonds, away from that neighbour, 16° from pointing at a bonded neighbour)", "series": ["Displacing Hf, bonded to 7 O, in HfO2 (monoclinic baddeleyite structure), as the kick's direction (indexed in axes of about 5.1, 5.2 and 5.3 Å, with β = 99°) changes", "Displacing an atom A, bonded to 7 X, in crystals AX2 of the monoclinic baddeleyite structure, with the kick's direction fixed (about 3° off the line of one of its bonds, away from that neighbour, 16° from pointing at a bonded neighbour), as the crystal changes"], "method": "Born–Oppenheimer molecular dynamics in r²SCAN, in VASP (plane waves to 400 eV, the PAW files Hf_pv, O_GW_new, the Γ point alone, no spin, and Gaussian smearing of 0.1 eV), in a cell of 192 atoms at the lattice constants of r²SCAN. One atom of the relaxed crystal is given the kick, and our own velocity Verlet integrator moves the atoms on VASP's forces. Friction on the half of the atoms that lie farthest from the kick stands in for the rest of the crystal. A trajectory ends once every atom is back on a site of its own element, though not necessarily its first one, or once the damage has stopped changing. What is left is then relaxed, and counts as damage if an atom is still out of place and the cell lies over 0.5 eV above the perfect one. The kick is raised in strides of 20%, or more while no atom gets far, and the first stride that leaves damage is halved. Where an atom first went over 1.8 bonds and came back, at under two thirds of the threshold, the kicks 9.5% on either side are tried too.", "limits": "The nuclei are classical and start at rest, with no thermal or zero-point motion, which would blur the threshold. The electrons stay in their lowest state without spin, so excited states and doping play no part. The cell as a whole is neutral, though a vacancy and an interstitial in it can take opposite charges. Damage counts as lasting if it's still there at the end, however small the barrier to its healing, so much of it may not survive at room temperature. A stronger kick doesn't always leave more damage, and a narrow window of damage can be missed between the kicks that were tried, or below them.", "tests_of_the_method": "The cell's size, the friction and the rules for ending a trajectory were tested without DFT, on 180 thresholds in eight classical models of Si, diamond, SiC, GaN, CdTe, quartz and MgO, against longer runs in cells of about 4,000 atoms with no friction, and with the damage relaxed in both. Of the thresholds for any damage, 60% were the same and 86% within 20%, but 8% differed by over a factor of 1.5, and those for a vacancy and an interstitial did about as well. In the same models a search in steps of 9.5% found a lower window of damage in a tenth of the cases, a median 30% lower. The PAW files' errors at short range are from two free atoms' energy in r²SCAN, in VASP at 400 eV, less that with all electrons, in PySCF. Of 24 relaxed vacancy–interstitial pairs that were drawn at random (in Al2O3, AlN, GaAs, Ge, MgO, Si3N4, SiC, SiGe, SiO2), and run for 0.5 ps at about 250 K, 24 lasted. ", "lab_check": "In oxides this method missed its check against measurements. It sets r²SCAN's least threshold for a vacancy and an interstitial, over 10 to 16 directions, against one study's least threshold for each atom, as measured by irradiation with electrons: Al in Al2O3, 16.4 against 18 eV (−9%, Radiation Effects 74, 181 (1983)); O in Al2O3, 21.6 against 76 eV (−72%, Radiation Effects 74, 181 (1983)); O in MgO, 19.7 against 49 eV (−60%, J. Chem. Phys. 90, 807 (1989)). Other measurements for O in Al2O3 run from 40 to 90 eV. The median error is 60%, against a pass mark of 25%. Of the 3 pairs whose measured values differ by a factor of 1.5 or more, 3 are in the right order, against a mark of 80%, and the error in their log ratios is 81% of those ratios' size, against a mark of 50%. That is 3 of the 6 atoms that were planned, and the rest were left out for their cost and their little use in chips. Our damage may be among any element and has to last only a picosecond or less, whereas a measurement is put down to one element, and sees only defects that last far longer. The cause of the miss isn't known. These lowest pairs were each run for 0.5 ps at about 280 K and at 890 K. That of O in Al2O3 healed in one of its two runs, but the next lowest, at 23.7 eV, lasted, as did the other two.", "crystal_in_r²SCAN": {"name": "HfO2 (monoclinic baddeleyite structure)", "axes_in_which_directions_are_indexed_Å": {"a": [5.091, 0.0, -0.01], "b": [0.0, 5.159, 0.0], "c": [-0.857, 0.0, 5.198]}, "volume_per_atom_Å³": 11.37, "masses_Da": {"Hf": 178.49, "O": 16.0}, "shortest_distance_between_the_supercell's_images_Å": 13.4, "the_struck_atom's_bonds_Å": {"O": [2.03, 2.04, 2.13, 2.13, 2.15, 2.23, 2.24]}, "the_struck_atom's_Bader_charge": 2.63, "mean_Bader_charges": {"Hf": 2.63, "O": -1.32}}, "direction": {"name": "about 3° off the line of one of its bonds, away from that neighbour, 16° from pointing at a bonded neighbour", "unit_vector": [-0.566, -0.775, 0.28], "atoms_near_its_line": [{"element": "O", "ahead_Å": 1.11, "aside_Å": 1.82}, {"element": "O", "ahead_Å": 2.14, "aside_Å": 0.62}, {"element": "Hf", "ahead_Å": 3.13, "aside_Å": 1.39}, {"element": "O", "ahead_Å": 4.3, "aside_Å": 1.15}]}, "threshold_displacement_energy_in_r²SCAN": {"for_any_lasting_damage": {"eV": 59.0, "between_eV": [56.3, 61.6]}, "for_a_vacancy_and_an_interstitial": {"eV": 59.0, "between_eV": [56.3, 61.6]}, "about": "Each is the middle of the two kicks that it lies between. The second needs an empty site: one that is left over when as many sites as possible are each given an atom of their own, within 0.8 of their shortest bond, or 0.65 for an atom of another element that has a nearer site. The second is usually sought up to three times the first, or 153 eV. The first also counts switched bonds and swapped atoms, if they cost over 0.5 eV. Either counts damage among any of the crystal's elements, and not only the struck one."}, "kicks_tried_in_r²SCAN": [{"kick_eV": 11.9, "outcome": "no damage: the crystal healed", "farthest_move_of_the_struck_atom_Å": 1.2, "most_kinetic_energy_of_another_atom_eV": 1.2, "fs": 126, "steps": 36, "drift_in_energy_as_percent_of_the_kick": 1.1}, {"kick_eV": 17.2, "outcome": "no damage: the crystal healed", "farthest_move_of_the_struck_atom_Å": 1.47, "most_kinetic_energy_of_another_atom_eV": 1.9, "fs": 149, "steps": 44, "drift_in_energy_as_percent_of_the_kick": 0.9}, {"kick_eV": 20.6, "outcome": "no damage: the crystal healed", "farthest_move_of_the_struck_atom_Å": 1.62, "most_kinetic_energy_of_another_atom_eV": 2.3, "fs": 159, "steps": 48, "drift_in_energy_as_percent_of_the_kick": 0.6}, {"kick_eV": 24.8, "outcome": "no damage: the crystal healed", "farthest_move_of_the_struck_atom_Å": 1.81, "most_kinetic_energy_of_another_atom_eV": 2.9, "fs": 171, "steps": 53, "drift_in_energy_as_percent_of_the_kick": 0.5}, {"kick_eV": 29.7, "outcome": "no damage: the crystal healed", "farthest_move_of_the_struck_atom_Å": 2.0, "most_kinetic_energy_of_another_atom_eV": 3.7, "fs": 193, "steps": 62, "drift_in_energy_as_percent_of_the_kick": 0.8}, {"kick_eV": 35.7, "outcome": "no damage: the crystal healed", "farthest_move_of_the_struck_atom_Å": 2.25, "most_kinetic_energy_of_another_atom_eV": 4.7, "fs": 219, "steps": 73, "drift_in_energy_as_percent_of_the_kick": 0.2}, {"kick_eV": 42.8, "outcome": "no damage: the crystal healed", "farthest_move_of_the_struck_atom_Å": 2.64, "most_kinetic_energy_of_another_atom_eV": 6.0, "fs": 402, "steps": 129, "drift_in_energy_as_percent_of_the_kick": 0.6}, {"kick_eV": 51.4, "outcome": "no damage: the crystal healed, after 3 O atoms had changed places", "farthest_move_of_the_struck_atom_Å": 3.34, "most_kinetic_energy_of_another_atom_eV": 7.6, "fs": 840, "steps": 251, "drift_in_energy_as_percent_of_the_kick": 1.0}, {"kick_eV": 56.3, "outcome": "no damage: the crystal healed", "farthest_move_of_the_struck_atom_Å": 3.78, "most_kinetic_energy_of_another_atom_eV": 8.5, "fs": 614, "steps": 203, "drift_in_energy_as_percent_of_the_kick": -0.5}, {"kick_eV": 61.6, "outcome": "damage (empty sites: 1 Hf; atoms between sites or sharing one: 1 Hf)", "farthest_move_of_the_struck_atom_Å": 4.73, "most_kinetic_energy_of_another_atom_eV": 9.4, "stored_energy_eV": 9.35, "fs": 1593, "steps": 461, "drift_in_energy_as_percent_of_the_kick": 2.4}], "course_of_the_weakest_damaging_kick_in_r²SCAN": {"kick_eV": 61.6, "columns": ["fs", "the struck atom's distance from its site, Å", "its kinetic energy, eV", "the cell's potential energy, eV"], "rows": [[8.2, 0.66, 55.34, 5.74], [12.42, 0.97, 45.2, 11.22], [18.38, 1.36, 33.86, 16.66], [27.21, 1.85, 24.09, 25.18], [42.11, 2.5, 14.21, 30.31], [61.87, 3.11, 6.24, 31.89], [92.54, 3.7, 3.59, 36.48], [139.33, 4.17, 0.82, 42.34], [206.21, 3.93, 0.61, 40.22], [310.59, 3.46, 0.19, 34.08], [464.34, 3.76, 0.96, 28.41], [696.83, 4.65, 0.33, 23.04], [1041.82, 4.67, 0.17, 17.72], [1563.05, 4.57, 0.23, 12.51]], "highest_potential_energy": {"eV": 42.58, "as_percent_of_the_kick": 69, "fs": 153.9, "the_struck_atom's_distance_from_its_site_Å": 4.2}, "most_kinetic_energy_of_another_atom": {"element": "Hf", "eV": 9.43, "fs": 51.7}, "closest_approaches_Å": {"Hf–Hf": 1.94, "Hf–O": 1.54, "O–O": 1.71}, "error_of_the_PAW_files_for_two_free_atoms_that_close_as_percent_of_the_kick": {"Hf–Hf": -0.3, "Hf–O": 0.1}}, "what_it_leaves_in_r²SCAN": {"kick_eV": 61.6, "the_struck_atom_ends": "between sites, 4.6 Å from its start", "empty_sites": [{"element": "Hf", "from_the_struck_atom's_site_Å": 0.0}], "atoms_out_of_place": 1, "those_atoms": [{"atom": "the struck Hf (number 0)", "moved_Å": 4.61, "nearest_site": "O", "from_that_site_Å": 1.97, "from_the_nearest_empty_site_or_its_periodic_image_Å": 4.61, "neighbours_Å": [["O", 1.99], ["O", 1.99], ["O", 2.05], ["O", 2.06], ["O", 2.09], ["O", 2.2], ["O", 2.45], ["Hf", 2.67]]}], "atoms_that_took_a_like_atom's_site": 2, "stored_energy_eV": 9.35, "stored_as_percent_of_the_kick": 15}, "energies_by_method": {"about": "Single points in VASP, without spin, on the r²SCAN structures from the kick of 61.6 eV, each less the perfect cell's energy in the same method. They show how far the methods agree on the energies behind the threshold, and aren't thresholds themselves.", "potential_energy_of_its_highest_frame": {"r²SCAN": {"eV": 42.58}, "PBEsol": {"eV": 40.19, "percent_over_r²SCAN": -5.6}, "RPBE": {"eV": 42.29, "percent_over_r²SCAN": -0.7}, "HSE06": {"eV": 42.71, "percent_over_r²SCAN": 0.3}, "with_other_settings": {"r²SCAN on four k-points": {"eV": 42.6, "percent_over_r²SCAN": 0.0}}, "the_methods_agree_on_its_sign": true}, "energy_stored_in_the_relaxed_damage": {"r²SCAN": {"eV": 9.35}, "PBEsol": {"eV": 8.81, "percent_over_r²SCAN": -5.7}, "RPBE": {"eV": 9.23, "percent_over_r²SCAN": -1.2}, "HSE06": {"eV": 9.45, "percent_over_r²SCAN": 1.1}, "with_other_settings": {"r²SCAN on four k-points": {"eV": 9.36, "percent_over_r²SCAN": 0.1}}, "the_methods_agree_on_its_sign": true}, "spin": "In r²SCAN, a start from parallel moments on the atoms around the damage finds no lower state with spin."}, "projectiles_from_r²SCAN's_threshold_for_any_damage": {"about": "The least energy with which each could hand a free atom of this element 59.0 eV, in one head-on collision. These aren't a real ion's thresholds: it loses energy on its way in and pushes on several atoms at once, but in a compound can hand on more by way of another element's atom.", "ions_eV": {"H": 2640.0, "He": 688.0, "B": 274.0, "F": 170.0, "Ar": 98.7, "As": 70.8, "Xe": 60.4}, "electron_keV": 1760.0}, "structures": {"about": "Lengths are in Å, positions are Cartesian, and atoms are counted from 0.", "primitive_cell": {"symbols": ["Hf", "Hf", "Hf", "Hf", "O", "O", "O", "O", "O", "O", "O", "O"], "cell": [[5.0915, 0.0, -0.0104], [0.0, 5.1587, 0.0], [-0.8572, 0.0, 5.1976]], "positions": [[0.4599, 0.216, 4.1151], [3.7744, 4.9427, 1.0721], [3.3457, 2.7954, 3.6709], [0.8885, 2.3634, 1.5163], [0.2476, 3.8289, 0.1092], [3.9866, 1.3299, 5.078], [4.4152, 1.2495, 2.4792], [-0.181, 3.9092, 2.708], [2.0543, 0.856, 0.8077], [2.1799, 4.3027, 4.3795], [2.6085, 3.4354, 1.7807], [1.6257, 1.7234, 3.4065]]}, "struck_atom_of_the_primitive_cell": 0, "supercell_in_primitive_vectors": [[2, 0, 2], [1, -1, -2], [2, 2, 0]], "struck_atom_of_the_supercell": {"number": 0, "starts_at": [0.461, 0.216, 4.115]}, "supercell_after_the_kick_of_61.6_eV": {"symbols": ["Hf", "Hf", "Hf", "Hf", "O", "O", "O", "O", "O", "O", "O", "O", "Hf", "Hf", "Hf", "Hf", "O", "O", "O", "O", "O", "O", "O", "O", "Hf", "Hf", "Hf", "Hf", "O", "O", "O", "O", "O", "O", "O", "O", "Hf", "Hf", "Hf", "Hf", "O", "O", "O", "O", "O", "O", "O", "O", "Hf", "Hf", "Hf", "Hf", "O", "O", "O", "O", "O", "O", "O", "O", "Hf", "Hf", "Hf", "Hf", "O", "O", "O", "O", "O", "O", "O", "O", "Hf", "Hf", "Hf", "Hf", "O", "O", "O", "O", "O", "O", "O", "O", "Hf", "Hf", "Hf", "Hf", "O", "O", "O", "O", "O", "O", "O", "O", "Hf", "Hf", "Hf", "Hf", "O", "O", "O", "O", "O", "O", "O", "O", "Hf", "Hf", "Hf", "Hf", "O", "O", "O", "O", "O", "O", "O", "O", "Hf", "Hf", "Hf", "Hf", "O", "O", "O", "O", "O", "O", "O", "O", "Hf", "Hf", "Hf", "Hf", "O", "O", "O", "O", "O", "O", "O", "O", "Hf", "Hf", "Hf", "Hf", "O", "O", "O", "O", "O", "O", "O", "O", "Hf", "Hf", "Hf", "Hf", "O", "O", "O", "O", "O", "O", "O", "O", "Hf", "Hf", "Hf", "Hf", "O", "O", "O", "O", "O", "O", "O", "O", "Hf", "Hf", "Hf", "Hf", "O", "O", "O", "O", "O", "O", "O", "O"], "cell": [[8.4685, 0.0, 10.3744], [6.806, -5.1587, -10.4056], [10.183, 10.3175, -0.0208]], "positions": [[-2.78, -2.79, 5.43], [3.81, 4.92, 1.11], [3.26, 2.74, 3.66], [0.91, 2.29, 1.63], [0.24, 3.79, 0.12], [3.97, 1.33, 5.11], [4.41, 1.25, 2.49], [-0.18, 3.95, 2.69], [2.04, 0.8, 0.81], [2.23, 4.39, 4.35], [2.66, 3.4, 1.72], [1.57, 1.87, 3.45], [6.41, 0.2, -1.1], [9.67, 4.98, -4.15], [9.21, 2.8, -1.46], [6.83, 2.36, -3.7], [6.2, 3.84, -5.1], [9.93, 1.34, -0.1], [10.23, 1.21, -2.66], [5.79, 3.93, -2.5], [7.97, 0.82, -4.35], [8.1, 4.34, -0.81], [8.57, 3.41, -3.44], [7.5, 1.79, -1.76], [5.53, 0.2, 4.12], [8.86, 4.97, 1.05], [8.44, 2.76, 3.64], [5.99, 2.36, 1.52], [5.37, 3.84, 0.11], [9.11, 1.3, 5.04], [9.51, 1.26, 2.46], [4.93, 3.9, 2.69], [7.14, 0.85, 0.81], [7.22, 4.25, 4.41], [7.71, 3.45, 1.76], [6.72, 1.72, 3.39], [4.66, 0.22, 9.28], [8.06, 4.76, 6.27], [7.58, 2.78, 8.87], [5.08, 2.33, 6.71], [4.49, 3.84, 5.32], [8.25, 1.29, 10.17], [8.69, 1.28, 7.62], [4.07, 3.92, 7.9], [6.32, 0.89, 5.99], [6.39, 4.27, 9.58], [6.83, 3.42, 6.99], [5.88, 1.7, 8.58], [5.47, 5.28, 4.11], [8.91, 10.22, 0.94], [8.87, 8.19, 3.28], [5.97, 7.57, 1.55], [5.34, 8.98, 0.13], [9.0, 6.35, 4.91], [9.55, 6.5, 2.36], [4.9, 9.07, 2.73], [7.15, 6.08, 0.85], [9.26, 8.71, 5.39], [7.69, 8.71, 1.77], [6.72, 6.94, 3.56], [11.48, 0.18, -1.07], [14.92, 5.16, -4.15], [14.38, 2.79, -1.54], [11.62, 2.37, -3.55], [11.26, 3.8, -5.07], [15.04, 1.31, -0.21], [15.27, 1.38, -3.02], [10.79, 3.9, -2.47], [13.04, 0.87, -4.38], [13.21, 4.28, -0.87], [13.52, 3.44, -3.46], [12.6, 1.72, -1.82], [10.68, 0.18, 4.08], [13.98, 4.93, 1.06], [13.54, 2.78, 3.64], [11.08, 2.37, 1.49], [10.41, 3.83, 0.1], [14.17, 1.33, 5.04], [14.6, 1.27, 2.43], [9.99, 3.96, 2.68], [12.26, 0.88, 0.78], [12.38, 4.31, 4.34], [12.8, 3.43, 1.75], [11.81, 1.73, 3.39], [9.82, 0.22, 9.24], [13.12, 4.95, 6.25], [12.72, 2.79, 8.84], [10.28, 2.32, 6.67], [9.58, 3.77, 5.28], [13.32, 1.34, 10.26], [13.73, 1.26, 7.64], [9.16, 3.96, 7.89], [11.41, 0.83, 5.98], [11.57, 4.34, 9.55], [11.97, 3.43, 6.94], [10.97, 1.77, 8.59], [11.5, 5.38, -1.11], [14.85, 10.06, -4.17], [14.4, 7.97, -1.53], [11.94, 7.54, -3.71], [11.31, 8.97, -5.14], [15.0, 6.49, -0.12], [15.45, 6.45, -2.66], [10.88, 9.09, -2.58], [13.08, 5.98, -4.39], [13.28, 9.52, -0.89], [13.67, 8.57, -3.45], [12.65, 6.92, -1.77], [10.7, 5.37, 4.04], [13.97, 10.12, 1.05], [13.52, 8.01, 3.67], [11.18, 7.57, 1.35], [10.48, 8.98, -0.07], [14.12, 6.5, 5.07], [14.6, 6.37, 2.47], [10.17, 9.18, 2.39], [12.24, 5.95, 0.78], [12.47, 9.45, 4.36], [12.91, 8.52, 1.66], [11.75, 6.95, 3.37], [9.83, 5.29, 9.39], [12.92, 10.14, 6.15], [12.67, 7.96, 8.88], [10.3, 7.5, 6.74], [7.23, 9.34, 4.4], [13.3, 6.51, 10.3], [13.69, 6.4, 7.69], [9.08, 9.11, 7.91], [11.32, 5.95, 5.98], [11.52, 9.5, 9.53], [11.97, 8.5, 6.96], [10.85, 6.89, 8.64], [15.73, 0.2, 4.07], [19.03, 4.96, 1.06], [18.59, 2.8, 3.66], [16.17, 2.36, 1.48], [15.51, 3.81, 0.08], [19.22, 1.32, 5.11], [19.72, 1.24, 2.5], [15.11, 3.9, 2.68], [17.31, 0.79, 0.85], [17.46, 4.35, 4.32], [17.92, 3.38, 1.73], [16.87, 1.77, 3.41], [16.6, 5.4, -1.1], [19.86, 10.06, -4.15], [19.46, 7.94, -1.54], [17.03, 7.51, -3.72], [16.45, 9.01, -5.14], [20.08, 6.48, -0.14], [20.55, 6.42, -2.72], [15.96, 9.09, -2.53], [18.03, 5.88, -4.03], [18.37, 9.56, -0.9], [18.78, 8.52, -3.48], [17.68, 7.02, -1.66], [15.71, 5.4, 4.08], [19.04, 10.1, 1.04], [18.61, 7.96, 3.63], [16.14, 7.52, 1.49], [15.55, 9.0, 0.07], [19.25, 6.48, 5.04], [19.67, 6.4, 2.46], [15.12, 9.07, 2.67], [17.27, 5.94, 0.85], [17.49, 9.5, 4.31], [17.9, 8.55, 1.7], [16.88, 6.92, 3.41], [14.85, 5.41, 9.3], [18.2, 10.11, 6.2], [17.76, 7.97, 8.79], [15.27, 7.57, 6.69], [14.78, 8.98, 5.28], [18.42, 6.49, 10.19], [18.84, 6.4, 7.62], [14.21, 9.04, 7.9], [16.42, 6.0, 5.99], [16.57, 9.46, 9.5], [17.04, 8.58, 6.9], [16.03, 6.89, 8.58], [20.81, 5.39, 4.08], [24.13, 10.07, 1.04], [23.79, 7.88, 3.61], [21.26, 7.52, 1.49], [20.61, 8.98, 0.07], [24.2, 6.59, 5.15], [24.61, 6.56, 2.24], [20.17, 9.07, 2.66], [22.4, 6.05, 0.71], [22.56, 9.42, 4.34], [22.91, 8.66, 1.76], [21.99, 6.83, 3.37]]}}, "run_times": ["r²SCAN relaxation of the crystal's own cell in VASP (12 atoms): 1,256 s on 16 vCPUs (AMD EPYC).", "r²SCAN relaxation in VASP (192 atoms): 913 s on 32 vCPUs (AMD EPYC).", "a leg of a r²SCAN trajectory in VASP, 21 runs (192 atoms): 2,162 to 7,348 s each on 32 vCPUs (AMD EPYC, Intel Xeon).", "r²SCAN relaxation after a trajectory, in VASP (192 atoms): 1,930 s on 32 vCPUs (AMD EPYC).", "single points in VASP (r²SCAN, PBEsol, RPBE), 3 runs (192 atoms): 385 to 474 s each on 32 vCPUs (AMD EPYC, Intel Xeon).", "single point in VASP (r²SCAN), 4 runs (192 atoms): 310 to 1,182 s each on 32 vCPUs (AMD EPYC, Intel Xeon).", "single points in VASP (r²SCAN, HSE06), 3 runs (192 atoms): 2,518 to 3,271 s each on 32 vCPUs (AMD EPYC, Intel Xeon).", "r²SCAN single point in VASP, with Bader's charges by critic2 (192 atoms): 284 s on 32 vCPUs (AMD EPYC)."]}